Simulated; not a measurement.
{"formula": "BaGaNpO6", "space_group": "P312", "property": "spin–orbit splittings at the band edges", "method": {"name": "r²SCAN with spin–orbit coupling", "program": "dft", "known_error": "In our tests on 11 semiconductors with no atom heavier than tellurium, r²SCAN's split-off energies were typically 5% under the measured ones (in Carrier and Wei, arXiv:cond-mat/0403409), while its gaps are usually too narrow, and its spin splittings have had only one test against measurement (Sakano et al., arXiv:1205.3005)."}, "notes": ["The bands, and so the gap, were made self-consistent with spin–orbit coupling, with no atom moved.", "Coordinates of k are in the reciprocal axes of the conventional cell.", "The remaining notes are on the crystal's structure and ground state.", "Where empty 5f levels set the gap, that in r²SCAN can be far narrower than a hybrid functional's, and we haven't tested it against measurement.", "With spin–orbit coupling a gap in r²SCAN is usually too narrow, so it needn't be nearer the real one than the gap without."], "caution": "Some of these results are doubtful; see the notes after them.", "structure": {"cell": {"a": 5.323, "c": 5.817}, "sites": [["Ba", "1a", 0, 0, 0], ["Ga", "1d", "1/3", "2/3", 0.5], ["Np", "1f", "2/3", "1/3", 0.5], ["O", "6l", 0.0033, 0.3805, 0.6923]], "relaxed_in": "r²SCAN", "starting_structure": "a calculated one from the Alexandria database"}, "values": {"r²SCAN_gap_without_the_coupling_eV": 1.28, "r²SCAN_gap_with_the_coupling_eV": 0.98, "valence_top_at": "near k = (0.33, 0.33, 0.1)", "conduction_bottom_at": "near k = (0, 0, 0.33)", "valence_spin_splitting_meV": 230, "conduction_spin_splitting_meV": 38, "conduction_spin_splitting_coefficient_α_eV_Å": 0.12}, "ground_state": {"method": "r²SCAN", "program": "dft", "energy_above_hull_meV_per_atom": 158, "magnetic_order": "none"}, "notes_on_the_results": {"notes": ["r²SCAN's gap with the coupling, 0.98 eV, is well under HSE06's with spin–orbit coupling, 2.62, which can make the spin splittings many times too large.", "Without the coupling, the valence edge at Γ has three levels within 566 meV. With it, the second pair of levels there lies 424 meV lower than the first, and the third 754 meV lower. The closest fit to one threefold level has a split-off energy of 393 meV. That doesn't count as a value, since levels so far apart may be unrelated, and fit by chance.", "Without the coupling, the conduction edge isn't a threefold level that lies clear of the other bands, so it gets no split-off energy.", "Spins at the valence edge: the band's two branches lie 230 meV apart, with their spins along [0 0 1]. The edge is a valley away from the k-points at which time reversal makes them meet, so it has no linear coefficient. Of such points the band comes nearest to the edge at M, 96 meV lower, near which its branches part by 2αk, with α of 0.27 eV Å roughly across [0 1 −1] and 0.09 along it.", "Spins at the conduction edge: the band's two branches lie 38 meV apart. The edge lies 0.180 Å⁻¹ from A, where time reversal makes them meet, and 12 meV lower than the band there. Near A they part by 2αk, with a linear coefficient α of 0.12 eV Å along [0 0 1] and next to nothing across it. The spins keep mostly to one axis, along [0 0 1]. Their component along it makes up 91% of their squared length, with each direction of k weighted by its splitting squared. Rashba's pattern makes up 0% of the spins' squared length, with the same weights."]}, "run_times": {"this_property": ["r²SCAN+SOC single point with band energies (9 atoms, 81 k-points, with a search for the band edges over many further k-points): 48 s on 16 vCPUs (Intel Xeon)."]}}